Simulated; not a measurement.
{"formula": "AgPdO2", "space_group": "C2/m", "property": "refractive index and optical absorption", "method": {"name": "r²SCAN by independent particles, moved to HSE06's gap, without excitons, local fields, phonons or spin–orbit coupling", "program": "dft", "known_error": "In our tests on 54 crystals with direct gaps over 1.2 eV, it missed the refractive index measured below the gap by 3% on average, while Abbe numbers were about a quarter too high, and absorption near the edge was often only half the measured."}, "notes": ["The onsets share the error of HSE06's gap. We have no test on such crystals, and in our tests on nine compounds of Pd, Pt or Ir without moments, none an oxide, fluoride or chloride, HSE06 missed the measured gap by 0.3 eV on average, either way.", "Coordinates of k are in the reciprocal axes of the conventional cell.", "The remaining notes are on the crystal's structure and ground state.", "r²SCAN puts Cu's and Ag's filled d levels too high, so such a compound's gap is typically 0.8 to 1.5 eV too narrow, and can close."], "caution": "Some of these results are doubtful; see the notes after them.", "values": {"refractive_index_at_long_wavelengths": 2.93, "electronic_permittivity": 8.61, "refractive_index_at_589_nm": 3.54, "refractive_index_at_589_nm_by_polarisation": {"at 52° from a": 3.44, "along b": 3.57, "at 25° from c": 3.59}, "birefringence_at_long_wavelengths": 0.141, "birefringence_at_589_nm": 0.15, "abbe_number": null, "onset_of_direct_absorption_at_1_per_μm_eV": 2.13, "onset_above_band_gap_eV": 0.75, "onset_of_direct_absorption_at_10_per_μm_eV": 2.44, "direct_absorption_at_589_nm_per_μm": 0.79, "efficiency_of_an_ideal_solar_cell_0.5_μm_thick_by_direct_absorption_percent": 12.1}, "structure": {"cell": {"a": 13.091, "b": 3.027, "c": 6.171, "beta": 117.21}, "sites": [["Ag", "4i", 0.2273, 0, 0.7821], ["Pd", "2a", 0, 0, 0], ["Pd", "2d", 0, 0.5, 0.5], ["O", "4i", 0.0545, 0, 0.7426], ["O", "4i", 0.3935, 0, 0.8225]], "relaxed_in": "r²SCAN", "starting_structure": "a calculated one from the Alexandria database"}, "ground_state": {"method": "r²SCAN", "program": "dft", "energy_above_hull_meV_per_atom": 31, "magnetic_order": "none"}, "notes_on_the_results": {"notes": ["Every transition is moved up by 1.19 eV, which makes the least direct gap 1.99 eV, as in HSE06. The band gap in HSE06 is 1.39 eV, and without phonons nothing is absorbed between the two.", "The transition across r²SCAN's least direct gap, at a point near k = (0.01, 0.38, 0.5), is weak: its Kane energy 2|p|²/m is 0.03 eV, as a mean over polarisations. No transition at that point up to 3.0 eV higher has a mean Kane energy of 1 eV.", "Some polarisation reaches 1 per μm at 2.03 eV, and at 2.17 eV all of them do, a spread of 0.14 eV. The first polarisation lies at 56° from c and the last along b, 90° apart.", "Up to 9 eV, the mean ε₂, smoothed by 0.1 eV, has peaks of 12 at 2.9 eV and 9.5 at 5.6 eV.", "Light of 589 nm lies above the direct gap, so the index there is the real part of a complex one, which we haven't tested and which can change fast with the wavelength. The mean index rises by 0.7882 from 656 to 486 nm, for an Abbe number of 3.2, which doesn't count, since the crystal absorbs at or near those wavelengths.", "Sunlight (AM1.5G) offers 33.5 mA/cm² above the band gap of 1.39 eV, of which a film 500 nm thick on a mirror, with no reflection at its front, absorbs 12.4 by direct transitions. With only the radiative loss of a perfect absorber with that gap, a film's efficiency would be 12.1%. With so indirect a gap a real film also absorbs with a phonon's help, as silicon does, and could be far more efficient. That is as uncertain as the absorption near the edge.", "The shift exceeds the gap that it corrects, so the strength of the absorption near the edge is uncertain.", "The remaining notes are on the crystal's structure and ground state.", "The crystal lies 31 meV per atom above another structure of this formula, one from the Materials Project in space group P2/m."]}, "run_times": {"this_property": ["HSE06 single point with band energies (8 atoms, 135 k-points, bands at 8 k-points): 25 s on 16 vCPUs (AMD EPYC).", "r²SCAN single point with independent-particle optics (8 atoms, 288 k-points, 144-point k-mesh for the optics, 84 bands, k·p interpolation between the k-points): 53 s on 4 vCPUs (Intel Xeon).", "r²SCAN single point with independent-particle optics (8 atoms, 288 k-points, 1 k-point for the optics, 21 empty bands): 28 s on 4 vCPUs (Intel Xeon).", "Together these used 12 vCPU-minutes."]}}